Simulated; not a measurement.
{"formula": "EuIrGe2", "space_group": "Cmcm", "property": "magnetic ground state among collinear orders", "method": {"name": "r²SCAN", "program": "dft", "known_error": "On compounds whose moments are Eu's in our tests, it told rightly whether a magnet has a net moment or is an antiferromagnet in 40 of 65, gave a net moment to 25 of the 51 antiferromagnets, and gave moments to all 6 that have no magnetic order. Its competing phases and elements may have used one too. Put on one zero, their energies agreed within 0.13 meV per atom in nine of ten, but about one magnetic run in fifty ended in another state."}, "notes": ["The moments are spins alone, and a site's is that within a sphere whose radius is about 0.4 of its atom's shortest bond.", "The values with spin–orbit coupling rest on a further run, with no atom moved and the spins started along c. All the others leave it out.", "r²SCAN puts Eu's filled 4f levels too high, which narrows the gap of a compound of divalent Eu or closes it, and its volume can be 5% too small. It also binds trivalent Eu too weakly, by about 0.6 eV for each Eu atom beyond its usual error, in our test against measurement.", "r²SCAN can choose the wrong magnetic order in a metal."], "caution": "Some of these results are doubtful; see the notes after them.", "structure": {"cell": {"a": 4.43, "b": 17.299, "c": 4.281}, "sites": [["Eu", "4c", 0, 0.1068, 0.25], ["Ir", "4c", 0, 0.3199, 0.25], ["Ge", "4c", 0, 0.4588, 0.25], ["Ge", "4c", 0, 0.7518, 0.25]], "relaxed_in": "r²SCAN", "starting_structure": "a calculated one from the Materials Project"}, "values": {"magnetic_order": "antiferromagnetic", "kind_of_order_is_decided_in_this_method": true, "net_moment_μB_per_formula_unit": 0.0, "site_moments_μB": {"Eu": [6.74, -6.74]}, "with_spin_orbit": {"sizes_of_spin_moments_μB": {"Eu": 6.69}}, "without_it_on_the_same_k_points": {"sizes_of_spin_moments_μB": {"Eu": 6.74}}, "list_of_orders": [{"order": "the ground state's order (spins opposed in half of the Eu–Eu pairs at 4.28 Å, all at 4.43 Å and half at 5.83 Å)", "energy_meV_per_magnetic_atom": -10.8}, {"order": "spins opposed in none of the Eu–Eu pairs at 4.28 Å, all at 4.43 Å and half at 5.83 Å", "energy_meV_per_magnetic_atom": -10.7}, {"order": "spins opposed in 3/4 of the Eu–Eu pairs at 4.28 Å, all at 4.43 Å and half at 5.83 Å", "energy_meV_per_magnetic_atom": -10.7}, {"order": "spins opposed in 3/4 of the Eu–Eu pairs at 4.28 Å, none at 4.43 Å and half at 5.83 Å", "energy_meV_per_magnetic_atom": -10.2}, {"order": "parallel spins", "energy_meV_per_magnetic_atom": 0}]}, "ground_state": {"method": "r²SCAN", "program": "dft", "energy_above_hull_meV_per_atom": 0}, "notes_on_the_results": {"notes": ["By their coarse meshes of k-points, the list's energies can be several meV off.", "Spins are opposed in half of the Eu–Eu pairs at 4.28 Å and in all at 4.43 Å. The spins form alternating (112) layers, 1.9 Å apart.", "This is the lowest state found from eight collinear starts. The list's distances and energies, per Eu, are from rougher runs with fewer k-points, on the structure relaxed from parallel spins. With the full k-points, and relaxed only where that promised a gain, this state lies 10.4 meV per Eu below parallel spins. Relaxing this order promised next to no gain, so its structure is the one to which the parallel start relaxed. The list leaves out further states, from −4.0 up."]}}